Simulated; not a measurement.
{"material": "amorphous Ta₀.₉In₀.₁O₂.₄ on GaN", "family": "amorphous insulators on GaN and silicon carbide", "design": {"channel": "GaN", "host": "Ta", "guest": "In", "share": 0.1, "nitrogen": 0}, "what": "one periodic stack of amorphous Ta₀.₉In₀.₁O₂.₄ and GaN(0001), with two interfaces", "formula": "Ga120In3Ta27H18N120O81", "method": "Quenched from the melt with the learned potential PET-MAD, and partly relaxed in r²SCAN with the channel's inner planes held. The barriers use this stack's line-up, HSE06 edges for the channel, and dielectric-dependent PBE0 edges for the vibrating glass. The channel is two mirrored halves, whose backs are capped with hydrogen and face each other across a gap.", "check_against_measurements": {"summary": "Barriers for holes were compared with 18 photoemission values from three groups, mostly of simple oxides on GaN. A change of insulator within one group's values was 0.63 eV off, against 1.03 eV for predicting no change, but among the metal oxides alone it was hardly better than predicting no change. Barriers for electrons failed the same check (1.6 eV off, no better than no change), and oxynitrides, the interface's own dipole and the other properties are unchecked.", "properties": {"barrier for holes": {"bar": "missed, with an error in a change of 0.63 eV, where 0.5 was allowed and predicting no change gives 1.03", "least_change_taken_as_resolved": "0.65 eV"}}, "failed": {"barrier for electrons": "an error in a change of 1.63 eV, against a bar of 0.50 and 1.60 for predicting no change"}}, "known_limit": "Against 12 measured cases on GaN and SiC, ten of this method's conduction edges were within about 0.8 eV, as often high as low. MgO's was about 3 eV too low, and that of an oxide of Al and Ti 1.5 eV too high. So a change in the barrier for electrons between insulators was no better than predicting none.", "caveats": ["By our own rule, a cell is partly crystallised if its cations' strongest Bragg peak is over half a perfect crystal's. Glassy ones have 0.15 to 0.4 of it, and some lie between.", "The hybrid's gaps of these glasses can miss those of real films by about 2 eV either way. Silica's is 9.9 eV against a measured 8.9 (Afanas'ev and Stesmans, 2000), and MgO's barriers on GaN are 2.3 eV for holes and 0.1 for electrons, against a measured 1.2 and 2.8 (Supardan and colleagues, 2019)."], "against_photoemission": "This very pair wasn't compared. In the check's Ta₂O₅ on GaN, the insulator's conduction edge over the channel's valence edge is 0.78 eV above one group's measured value, and the barrier for holes is 0.44 eV above one group's measured value. This design may miss by another amount.", "quench_ps": 13.8, "partly_crystallised": false, "strongest_bragg_peak_of_the_cations": 0.388, "barriers_ev": {"electrons": 0.954, "holes": 1.402}, "r2scan_gap_at_one_k_point_ev": 2.387, "largest_force_left_ev_angstrom": 0.064, "structure_from_learned_potential": {"lattice_angstrom": [[9.567, 5.524, 0.0], [-9.567, 5.524, 0.0], [0.0, 0.0, 45.45]], "sites_fractional": [["Ga", 0.9951, 0.496, 0.6138], ["Ga", 0.1671, 0.8286, 0.6149], ["Ga", 0.9948, 0.9983, 0.6155], ["Ga", 0.1579, 0.3299, 0.6184], ["Ga", 0.3264, 0.6622, 0.6163], ["Ga", 0.3264, 0.1588, 0.6181], ["Ga", 0.4948, 0.4951, 0.6181], ["Ga", 0.6568, 0.8271, 0.6181], ["Ga", 0.4983, 0.9975, 0.6166], ["Ga", 0.657, 0.3307, 0.6184], ["Ga", 0.8341, 0.6661, 0.6199], ["Ga", 0.8227, 0.1607, 0.6172], ["N", 0.1631, 0.6624, 0.601], ["N", 0.3325, 0.9982, 0.6024], ["N", 0.1643, 0.1664, 0.6036], ["N", 0.3277, 0.4938, 0.6036], ["N", 0.4931, 0.8284, 0.6025], ["N", 0.4904, 0.3281, 0.6036], ["N", 0.6654, 0.6632, 0.6049], ["N", 0.8234, 0.9929, 0.603], ["N", 0.6619, 0.1685, 0.6031], ["N", 0.8256, 0.4973, 0.6041], ["N", 0.9986, 0.8312, 0.6038], ["N", 0.9913, 0.3253, 0.6024], ["Ga", 0.1671, 0.6665, 0.5591], ["Ga", 0.334, 0.0005, 0.5599], ["Ga", 0.1674, 0.1675, 0.5605], ["Ga", 0.3326, 0.4987, 0.5606], ["Ga", 0.4993, 0.8328, 0.5601], ["Ga", 0.4985, 0.3325, 0.5606], ["Ga", 0.6669, 0.6664, 0.5612], ["Ga", 0.8314, 0.999, 0.5603], ["Ga", 0.6664, 0.1675, 0.5604], ["Ga", 0.8314, 0.4997, 0.5606], ["Ga", 0.9994, 0.8326, 0.5604], ["Ga", 0.9992, 0.3316, 0.5599], ["N", 0.0, 0.5, 0.5461], ["N", 0.1667, 0.8333, 0.5461], ["N", 0.0, 0.0, 0.5461], ["N", 0.1667, 0.3333, 0.5461], ["N", 0.3333, 0.6667, 0.5461], ["N", 0.3333, 0.1667, 0.5461], ["N", 0.5, 0.5, 0.5461], ["N", 0.6667, 0.8333, 0.5461], ["N", 0.5, 0.0, 0.5461], ["N", 0.6667, 0.3333, 0.5461], ["N", 0.8333, 0.6667, 0.5461], ["N", 0.8333, 0.1667, 0.5461], ["Ga", 0.0, 0.5, 0.503], ["Ga", 0.1667, 0.8333, 0.503], ["Ga", 0.0, 0.0, 0.503], ["Ga", 0.1667, 0.3333, 0.503], ["Ga", 0.3333, 0.6667, 0.503], ["Ga", 0.3333, 0.1667, 0.503], ["Ga", 0.5, 0.5, 0.503], ["Ga", 0.6667, 0.8333, 0.503], ["Ga", 0.5, 0.0, 0.503], ["Ga", 0.6667, 0.3333, 0.503], ["Ga", 0.8333, 0.6667, 0.503], ["Ga", 0.8333, 0.1667, 0.503], ["N", 0.1667, 0.6667, 0.489], ["N", 0.3333, 1.0, 0.489], ["N", 0.1667, 0.1667, 0.489], ["N", 0.3333, 0.5, 0.489], ["N", 0.5, 0.8333, 0.489], ["N", 0.5, 0.3333, 0.489], ["N", 0.6667, 0.6667, 0.489], ["N", 0.8333, 1.0, 0.489], ["N", 0.6667, 0.1667, 0.489], ["N", 0.8333, 0.5, 0.489], ["N", 0.0, 0.8333, 0.489], ["N", 1.0, 0.3333, 0.489], ["Ga", 0.1667, 0.6667, 0.4459], ["Ga", 0.3333, 1.0, 0.4459], ["Ga", 0.1667, 0.1667, 0.4459], ["Ga", 0.3333, 0.5, 0.4459], ["Ga", 0.5, 0.8333, 0.4459], ["Ga", 0.5, 0.3333, 0.4459], ["Ga", 0.6667, 0.6667, 0.4459], ["Ga", 0.8333, 1.0, 0.4459], ["Ga", 0.6667, 0.1667, 0.4459], ["Ga", 0.8333, 0.5, 0.4459], ["Ga", 0.0, 0.8333, 0.4459], ["Ga", 1.0, 0.3333, 0.4459], ["N", 0.0, 0.5, 0.4318], ["N", 0.1667, 0.8333, 0.4318], ["N", 0.0, 0.0, 0.4318], ["N", 0.1667, 0.3333, 0.4318], ["N", 0.3333, 0.6667, 0.4318], ["N", 0.3333, 0.1667, 0.4318], ["N", 0.5, 0.5, 0.4318], ["N", 0.6667, 0.8333, 0.4318], ["N", 0.5, 0.0, 0.4318], ["N", 0.6667, 0.3333, 0.4318], ["N", 0.8333, 0.6667, 0.4318], ["N", 0.8333, 0.1667, 0.4318], ["Ga", 0.0, 0.5, 0.3888], ["Ga", 0.1667, 0.8333, 0.3888], ["Ga", 0.0, 0.0, 0.3888], ["Ga", 0.1667, 0.3333, 0.3888], ["Ga", 0.3333, 0.6667, 0.3888], ["Ga", 0.3333, 0.1667, 0.3888], ["Ga", 0.5, 0.5, 0.3888], ["Ga", 0.6667, 0.8333, 0.3888], ["Ga", 0.5, 0.0, 0.3888], ["Ga", 0.6667, 0.3333, 0.3888], ["Ga", 0.8333, 0.6667, 0.3888], ["Ga", 0.8333, 0.1667, 0.3888], ["N", 0.1667, 0.6667, 0.3747], ["N", 0.3333, 1.0, 0.3747], ["N", 0.1667, 0.1667, 0.3747], ["N", 0.3333, 0.5, 0.3747], ["N", 0.5, 0.8333, 0.3747], ["N", 0.5, 0.3333, 0.3747], ["N", 0.6667, 0.6667, 0.3747], ["N", 0.8333, 1.0, 0.3747], ["N", 0.6667, 0.1667, 0.3747], ["N", 0.8333, 0.5, 0.3747], ["N", 0.0, 0.8333, 0.3747], ["N", 1.0, 0.3333, 0.3747], ["H", 0.3333, 1.0, 0.3522], ["H", 0.1667, 0.1667, 0.3522], ["H", 0.3333, 0.5, 0.3522], ["H", 0.5, 0.8333, 0.3522], ["H", 0.6667, 0.6667, 0.3522], ["H", 0.6667, 0.1667, 0.3522], ["H", 0.8333, 0.5, 0.3522], ["H", 0.0, 0.8333, 0.3522], ["H", 1.0, 0.3333, 0.3522], ["Ga", 0.9932, 0.4982, 0.9993], ["Ga", 0.1615, 0.8381, 0.9986], ["Ga", 0.9953, 0.0003, 0.0001], ["Ga", 0.1618, 0.3351, 0.9996], ["Ga", 0.3302, 0.6709, 0.9998], ["Ga", 0.3312, 0.1681, 0.9997], ["Ga", 0.4978, 0.5002, 0.0009], ["Ga", 0.6659, 0.8357, 0.0025], ["Ga", 0.4979, 0.0032, 0.0016], ["Ga", 0.6641, 0.3359, 0.0], ["Ga", 0.8305, 0.6706, 0.0015], ["Ga", 0.8306, 0.1663, 0.0013], ["N", 0.1618, 0.6686, 0.0122], ["N", 0.3301, 0.0014, 0.0138], ["N", 0.1645, 0.1693, 0.0132], ["N", 0.3304, 0.503, 0.0131], ["N", 0.4968, 0.8343, 0.0148], ["N", 0.4969, 0.3342, 0.0149], ["N", 0.6615, 0.667, 0.0151], ["N", 0.8304, 0.0008, 0.0152], ["N", 0.6651, 0.17, 0.0142], ["N", 0.8301, 0.5025, 0.014], ["N", 0.9973, 0.8351, 0.0151], ["N", 0.9971, 0.3348, 0.015], ["Ga", 0.1657, 0.6671, 0.0562], ["Ga", 0.3324, 0.0001, 0.0569], ["Ga", 0.1666, 0.1671, 0.0565], ["Ga", 0.3329, 0.5003, 0.0567], ["Ga", 0.4994, 0.8331, 0.0575], ["Ga", 0.4997, 0.3332, 0.0573], ["Ga", 0.6661, 0.6664, 0.0577], ["Ga", 0.8336, 0.0003, 0.0576], ["Ga", 0.6668, 0.1674, 0.0572], ["Ga", 0.8331, 0.5002, 0.0569], ["Ga", 0.0001, 0.8338, 0.0573], ["Ga", 0.0001, 0.3339, 0.0572], ["N", 0.0, 0.5, 0.0712], ["N", 0.1667, 0.8333, 0.0712], ["N", 0.0, 0.0, 0.0712], ["N", 0.1667, 0.3333, 0.0712], ["N", 0.3333, 0.6667, 0.0712], ["N", 0.3333, 0.1667, 0.0712], ["N", 0.5, 0.5, 0.0712], ["N", 0.6667, 0.8333, 0.0712], ["N", 0.5, 0.0, 0.0712], ["N", 0.6667, 0.3333, 0.0712], ["N", 0.8333, 0.6667, 0.0712], ["N", 0.8333, 0.1667, 0.0712], ["Ga", 0.0, 0.5, 0.1143], ["Ga", 0.1667, 0.8333, 0.1143], ["Ga", 0.0, 0.0, 0.1143], ["Ga", 0.1667, 0.3333, 0.1143], ["Ga", 0.3333, 0.6667, 0.1143], ["Ga", 0.3333, 0.1667, 0.1143], ["Ga", 0.5, 0.5, 0.1143], ["Ga", 0.6667, 0.8333, 0.1143], ["Ga", 0.5, 0.0, 0.1143], ["Ga", 0.6667, 0.3333, 0.1143], ["Ga", 0.8333, 0.6667, 0.1143], ["Ga", 0.8333, 0.1667, 0.1143], ["N", 0.1667, 0.6667, 0.1284], ["N", 0.3333, 1.0, 0.1284], ["N", 0.1667, 0.1667, 0.1284], ["N", 0.3333, 0.5, 0.1284], ["N", 0.5, 0.8333, 0.1284], ["N", 0.5, 0.3333, 0.1284], ["N", 0.6667, 0.6667, 0.1284], ["N", 0.8333, 1.0, 0.1284], ["N", 0.6667, 0.1667, 0.1284], ["N", 0.8333, 0.5, 0.1284], ["N", 0.0, 0.8333, 0.1284], ["N", 1.0, 0.3333, 0.1284], ["Ga", 0.1667, 0.6667, 0.1714], ["Ga", 0.3333, 1.0, 0.1714], ["Ga", 0.1667, 0.1667, 0.1714], ["Ga", 0.3333, 0.5, 0.1714], ["Ga", 0.5, 0.8333, 0.1714], ["Ga", 0.5, 0.3333, 0.1714], ["Ga", 0.6667, 0.6667, 0.1714], ["Ga", 0.8333, 1.0, 0.1714], ["Ga", 0.6667, 0.1667, 0.1714], ["Ga", 0.8333, 0.5, 0.1714], ["Ga", 0.0, 0.8333, 0.1714], ["Ga", 1.0, 0.3333, 0.1714], ["N", 0.0, 0.5, 0.1855], ["N", 0.1667, 0.8333, 0.1855], ["N", 0.0, 0.0, 0.1855], ["N", 0.1667, 0.3333, 0.1855], ["N", 0.3333, 0.6667, 0.1855], ["N", 0.3333, 0.1667, 0.1855], ["N", 0.5, 0.5, 0.1855], ["N", 0.6667, 0.8333, 0.1855], ["N", 0.5, 0.0, 0.1855], ["N", 0.6667, 0.3333, 0.1855], ["N", 0.8333, 0.6667, 0.1855], ["N", 0.8333, 0.1667, 0.1855], ["Ga", 0.0, 0.5, 0.2286], ["Ga", 0.1667, 0.8333, 0.2286], ["Ga", 0.0, 0.0, 0.2286], ["Ga", 0.1667, 0.3333, 0.2286], ["Ga", 0.3333, 0.6667, 0.2286], ["Ga", 0.3333, 0.1667, 0.2286], ["Ga", 0.5, 0.5, 0.2286], ["Ga", 0.6667, 0.8333, 0.2286], ["Ga", 0.5, 0.0, 0.2286], ["Ga", 0.6667, 0.3333, 0.2286], ["Ga", 0.8333, 0.6667, 0.2286], ["Ga", 0.8333, 0.1667, 0.2286], ["N", 0.1667, 0.6667, 0.2427], ["N", 0.3333, 1.0, 0.2427], ["N", 0.1667, 0.1667, 0.2427], ["N", 0.3333, 0.5, 0.2427], ["N", 0.5, 0.8333, 0.2427], ["N", 0.5, 0.3333, 0.2427], ["N", 0.6667, 0.6667, 0.2427], ["N", 0.8333, 1.0, 0.2427], ["N", 0.6667, 0.1667, 0.2427], ["N", 0.8333, 0.5, 0.2427], ["N", 0.0, 0.8333, 0.2427], ["N", 1.0, 0.3333, 0.2427], ["H", 0.3333, 1.0, 0.2651], ["H", 0.1667, 0.1667, 0.2651], ["H", 0.3333, 0.5, 0.2651], ["H", 0.5, 0.8333, 0.2651], ["H", 0.6667, 0.6667, 0.2651], ["H", 0.6667, 0.1667, 0.2651], ["H", 0.8333, 0.5, 0.2651], ["H", 0.0, 0.8333, 0.2651], ["H", 1.0, 0.3333, 0.2651], ["O", 0.8649, 0.679, 0.6607], ["O", 0.853, 0.1713, 0.9614], ["Ta", 0.4737, 0.0752, 0.7399], ["O", 0.093, 0.7066, 0.8578], ["Ta", 0.2602, 0.9585, 0.6826], ["O", 0.9701, 0.321, 0.7019], ["Ta", 0.3241, 0.4804, 0.7788], ["O", 0.9621, 0.4609, 0.9596], ["O", 0.9075, 0.0492, 0.8099], ["In", 0.3099, 0.5124, 0.9307], ["Ta", 0.0197, 0.7273, 0.8243], ["Ta", 0.9632, 0.138, 0.6802], ["O", 0.5434, 0.9292, 0.9018], ["O", 0.3788, 0.3081, 0.7035], ["O", 0.3882, 0.3401, 0.7658], ["O", 0.2086, 0.8242, 0.6543], ["O", 0.8309, 0.6929, 0.8305], ["Ta", 0.6668, 0.6332, 0.7512], ["O", 0.2692, 0.42, 0.8668], ["O", 0.3574, 0.1946, 0.9595], ["O", 0.6517, 0.4896, 0.7727], ["O", 0.437, 0.7256, 0.8663], ["O", 0.4288, 0.9004, 0.7631], ["O", 0.5258, 0.1809, 0.7768], ["Ta", 0.3441, 0.7875, 0.7955], ["O", 0.1359, 0.3257, 0.8026], ["O", 0.0201, 0.5107, 0.653], ["O", 0.5054, 0.4977, 0.9595], ["O", 0.0836, 0.8707, 0.7003], ["O", 0.3048, 0.1102, 0.6582], ["O", 0.6618, 0.5227, 0.9134], ["O", 0.8003, 0.1312, 0.6577], ["O", 0.5882, 0.3504, 0.8343], ["O", 0.0312, 0.9164, 0.8167], ["In", 0.0141, 0.5795, 0.8953], ["O", 0.8286, 0.8363, 0.913], ["O", 0.7505, 0.79, 0.7783], ["In", 0.7988, 0.3152, 0.7238], ["O", 0.5, 0.5037, 0.6595], ["O", 0.805, 0.9972, 0.7002], ["O", 0.6146, 0.125, 0.8571], ["O", 0.484, 0.6186, 0.7596], ["O", 0.8904, 0.3334, 0.7653], ["O", 0.7791, 0.4778, 0.704], ["Ta", 0.8185, 0.8521, 0.8155], ["O", 0.8438, 0.7103, 0.7302], ["O", 0.9931, 0.026, 0.6548], ["Ta", 0.9333, 0.6759, 0.698], ["O", 0.4611, 0.9041, 0.8253], ["O", 0.6417, 0.337, 0.9599], ["O", 0.5247, 0.998, 0.6563], ["O", 0.1919, 0.8106, 0.801], ["O", 0.9178, 0.317, 0.8324], ["O", 0.6109, 0.8041, 0.6582], ["O", 0.8182, 0.4506, 0.8713], ["O", 0.5231, 0.2727, 0.8977], ["O", 0.2039, 0.3713, 0.7468], ["Ta", 0.5782, 0.9218, 0.8596], ["O", 0.9655, 0.5552, 0.8052], ["O", 0.1466, 0.866, 0.9593], ["Ta", 0.237, 0.2226, 0.7352], ["O", 0.151, 0.0437, 0.907], ["O", 0.5725, 0.5528, 0.8637], ["Ta", 0.4634, 0.6359, 0.6835], ["O", 0.3401, 0.3484, 0.9142], ["Ta", 0.6373, 0.4252, 0.8732], ["Ta", 0.9725, 0.3208, 0.938], ["O", 0.6521, 0.0942, 0.7211], ["Ta", 0.6255, 0.969, 0.6865], ["Ta", 0.1099, 0.1291, 0.8095], ["O", 0.1284, 0.1103, 0.7687], ["O", 0.5253, 0.797, 0.7078], ["Ta", 0.5002, 0.335, 0.9377], ["O", 0.9854, 0.9908, 0.9606], ["O", 0.574, 0.2647, 0.7205], ["Ta", 0.1184, 0.4897, 0.6836], ["O", 0.4005, 0.9481, 0.7047], ["O", 0.3778, 0.6396, 0.8118], ["O", 0.7857, 0.0498, 0.8676], ["O", 0.1265, 0.1541, 0.8522], ["O", 0.0354, 0.2191, 0.908], ["O", 0.5856, 0.5743, 0.7102], ["O", 0.8438, 0.2864, 0.9054], ["Ta", 0.8031, 0.2253, 0.8657], ["O", 0.6645, 0.8302, 0.8371], ["O", 0.1524, 0.3625, 0.9593], ["Ta", 0.567, 0.3954, 0.6916], ["Ta", 0.0101, 0.413, 0.7957], ["O", 0.0877, 0.1417, 0.7094], ["Ta", 0.1791, 0.2154, 0.8909], ["Ta", 0.0305, 0.8916, 0.9328], ["O", 0.1244, 0.4941, 0.9118], ["Ta", 0.5143, 0.8477, 0.9394], ["O", 0.1895, 0.5673, 0.7793], ["O", 0.1148, 0.3243, 0.6589], ["O", 0.611, 0.3314, 0.6578], ["O", 0.5074, 0.9837, 0.9615], ["O", 0.061, 0.6057, 0.7056], ["O", 0.9861, 0.7262, 0.9127], ["Ta", 0.4833, 0.3032, 0.7985], ["O", 0.3088, 0.081, 0.733], ["O", 0.2936, 0.5339, 0.704], ["O", 0.816, 0.6953, 0.9621], ["O", 0.6575, 0.8336, 0.9605], ["Ta", 0.6923, 0.6903, 0.9328], ["O", 0.3096, 0.1696, 0.8123], ["O", 0.3156, 0.6272, 0.6564], ["Ta", 0.4188, 0.5613, 0.8486], ["O", 0.3475, 0.6943, 0.9576], ["O", 0.4273, 0.4532, 0.8129], ["O", 0.5131, 0.6766, 0.9189]]}, "structure_after_r2scan": {"lattice_angstrom": [[9.567, 5.524, 0.0], [-9.567, 5.524, 0.0], [0.0, 0.0, 45.45]], "sites_fractional": [["Ga", 0.9984, 0.4964, 0.6143], ["Ga", 0.1708, 0.8293, 0.6154], ["Ga", 0.9975, 0.9985, 0.6155], ["Ga", 0.1613, 0.3297, 0.6181], ["Ga", 0.3298, 0.6627, 0.6164], ["Ga", 0.3294, 0.1587, 0.6184], ["Ga", 0.4986, 0.4959, 0.6178], ["Ga", 0.6604, 0.8279, 0.6177], ["Ga", 0.501, 0.9976, 0.6165], ["Ga", 0.6602, 0.3308, 0.6179], ["Ga", 0.838, 0.6665, 0.6199], ["Ga", 0.8257, 0.1611, 0.6175], ["N", 0.1661, 0.6627, 0.6012], ["N", 0.3353, 0.9987, 0.6024], ["N", 0.1673, 0.1663, 0.6036], ["N", 0.331, 0.4944, 0.6036], ["N", 0.4961, 0.8286, 0.6025], ["N", 0.4931, 0.3282, 0.6036], ["N", 0.6692, 0.664, 0.6048], ["N", 0.8266, 0.9941, 0.603], ["N", 0.6649, 0.1684, 0.6031], ["N", 0.8292, 0.4978, 0.6041], ["N", 0.002, 0.8319, 0.604], ["N", 0.9942, 0.3258, 0.6027], ["Ga", 0.1674, 0.6666, 0.5592], ["Ga", 0.3342, 0.0006, 0.56], ["Ga", 0.1678, 0.1676, 0.5606], ["Ga", 0.3329, 0.4989, 0.5606], ["Ga", 0.4995, 0.8328, 0.56], ["Ga", 0.4986, 0.3324, 0.5606], ["Ga", 0.6675, 0.6666, 0.5611], ["Ga", 0.8318, 0.9992, 0.5603], ["Ga", 0.6668, 0.1674, 0.5603], ["Ga", 0.8321, 0.4999, 0.5607], ["Ga", 0.9999, 0.8326, 0.5605], ["Ga", 0.9993, 0.3317, 0.5601], ["N", 0.0, 0.5, 0.5461], ["N", 0.1667, 0.8333, 0.5461], ["N", 0.0, 0.0, 0.5461], ["N", 0.1667, 0.3333, 0.5461], ["N", 0.3333, 0.6667, 0.5461], ["N", 0.3333, 0.1667, 0.5461], ["N", 0.5, 0.5, 0.5461], ["N", 0.6667, 0.8333, 0.5461], ["N", 0.5, 0.0, 0.5461], ["N", 0.6667, 0.3333, 0.5461], ["N", 0.8333, 0.6667, 0.5461], ["N", 0.8333, 0.1667, 0.5461], ["Ga", 0.0, 0.5, 0.503], ["Ga", 0.1667, 0.8333, 0.503], ["Ga", 0.0, 0.0, 0.503], ["Ga", 0.1667, 0.3333, 0.503], ["Ga", 0.3333, 0.6667, 0.503], ["Ga", 0.3333, 0.1667, 0.503], ["Ga", 0.5, 0.5, 0.503], ["Ga", 0.6667, 0.8333, 0.503], ["Ga", 0.5, 0.0, 0.503], ["Ga", 0.6667, 0.3333, 0.503], ["Ga", 0.8333, 0.6667, 0.503], ["Ga", 0.8333, 0.1667, 0.503], ["N", 0.1667, 0.6667, 0.489], ["N", 0.3333, 1.0, 0.489], ["N", 0.1667, 0.1667, 0.489], ["N", 0.3333, 0.5, 0.489], ["N", 0.5, 0.8333, 0.489], ["N", 0.5, 0.3333, 0.489], ["N", 0.6667, 0.6667, 0.489], ["N", 0.8333, 1.0, 0.489], ["N", 0.6667, 0.1667, 0.489], ["N", 0.8333, 0.5, 0.489], ["N", 0.0, 0.8333, 0.489], ["N", 1.0, 0.3333, 0.489], ["Ga", 0.1667, 0.6667, 0.4459], ["Ga", 0.3333, 1.0, 0.4459], ["Ga", 0.1667, 0.1667, 0.4459], ["Ga", 0.3333, 0.5, 0.4459], ["Ga", 0.5, 0.8333, 0.4459], ["Ga", 0.5, 0.3333, 0.4459], ["Ga", 0.6667, 0.6667, 0.4459], ["Ga", 0.8333, 1.0, 0.4459], ["Ga", 0.6667, 0.1667, 0.4459], ["Ga", 0.8333, 0.5, 0.4459], ["Ga", 0.0, 0.8333, 0.4459], ["Ga", 1.0, 0.3333, 0.4459], ["N", 0.0, 0.5, 0.4318], ["N", 0.1667, 0.8333, 0.4318], ["N", 0.0, 0.0, 0.4318], ["N", 0.1667, 0.3333, 0.4318], ["N", 0.3333, 0.6667, 0.4318], ["N", 0.3333, 0.1667, 0.4318], ["N", 0.5, 0.5, 0.4318], ["N", 0.6667, 0.8333, 0.4318], ["N", 0.5, 0.0, 0.4318], ["N", 0.6667, 0.3333, 0.4318], ["N", 0.8333, 0.6667, 0.4318], ["N", 0.8333, 0.1667, 0.4318], ["Ga", 0.0, 0.5, 0.3888], ["Ga", 0.1667, 0.8333, 0.3888], ["Ga", 0.0, 0.0, 0.3888], ["Ga", 0.1667, 0.3333, 0.3888], ["Ga", 0.3333, 0.6667, 0.3888], ["Ga", 0.3333, 0.1667, 0.3888], ["Ga", 0.5, 0.5, 0.3888], ["Ga", 0.6667, 0.8333, 0.3888], ["Ga", 0.5, 0.0, 0.3888], ["Ga", 0.6667, 0.3333, 0.3888], ["Ga", 0.8333, 0.6667, 0.3888], ["Ga", 0.8333, 0.1667, 0.3888], ["N", 0.1667, 0.6667, 0.3747], ["N", 0.3333, 1.0, 0.3747], ["N", 0.1667, 0.1667, 0.3747], ["N", 0.3333, 0.5, 0.3747], ["N", 0.5, 0.8333, 0.3747], ["N", 0.5, 0.3333, 0.3747], ["N", 0.6667, 0.6667, 0.3747], ["N", 0.8333, 1.0, 0.3747], ["N", 0.6667, 0.1667, 0.3747], ["N", 0.8333, 0.5, 0.3747], ["N", 0.0, 0.8333, 0.3747], ["N", 1.0, 0.3333, 0.3747], ["H", 0.3333, 1.0, 0.3522], ["H", 0.1667, 0.1667, 0.3522], ["H", 0.3333, 0.5, 0.3522], ["H", 0.5, 0.8333, 0.3522], ["H", 0.6667, 0.6667, 0.3522], ["H", 0.6667, 0.1667, 0.3522], ["H", 0.8333, 0.5, 0.3522], ["H", 0.0, 0.8333, 0.3522], ["H", 1.0, 0.3333, 0.3522], ["Ga", 0.9985, 0.4998, 0.999], ["Ga", 0.1669, 0.8399, 0.9986], ["Ga", 0.0011, 0.0019, 0.9997], ["Ga", 0.1682, 0.3375, 0.9998], ["Ga", 0.3359, 0.6727, 0.9996], ["Ga", 0.3371, 0.17, 0.9994], ["Ga", 0.5036, 0.5017, 0.0006], ["Ga", 0.671, 0.8372, 0.0024], ["Ga", 0.5031, 0.0043, 0.0012], ["Ga", 0.6696, 0.337, 0.0002], ["Ga", 0.8357, 0.6715, 0.0018], ["Ga", 0.837, 0.1686, 0.001], ["N", 0.1672, 0.6703, 0.012], ["N", 0.3358, 0.0032, 0.0137], ["N", 0.17, 0.1708, 0.0131], ["N", 0.3367, 0.5053, 0.0131], ["N", 0.5021, 0.8358, 0.0148], ["N", 0.5024, 0.336, 0.0149], ["N", 0.6666, 0.6688, 0.015], ["N", 0.8361, 0.0026, 0.0149], ["N", 0.6705, 0.1708, 0.014], ["N", 0.8355, 0.5036, 0.014], ["N", 0.0024, 0.8369, 0.015], ["N", 0.0029, 0.3369, 0.0149], ["Ga", 0.1664, 0.6672, 0.0561], ["Ga", 0.3332, 0.0004, 0.0568], ["Ga", 0.1672, 0.1673, 0.0565], ["Ga", 0.3338, 0.5007, 0.0566], ["Ga", 0.4999, 0.8333, 0.0574], ["Ga", 0.5002, 0.3334, 0.0572], ["Ga", 0.6664, 0.6665, 0.0576], ["Ga", 0.8343, 0.0006, 0.0575], ["Ga", 0.6674, 0.1675, 0.0571], ["Ga", 0.8338, 0.5003, 0.057], ["Ga", 0.0007, 0.8341, 0.0573], ["Ga", 0.0007, 0.3341, 0.0572], ["N", 0.0, 0.5, 0.0712], ["N", 0.1667, 0.8333, 0.0712], ["N", 0.0, 0.0, 0.0712], ["N", 0.1667, 0.3333, 0.0712], ["N", 0.3333, 0.6667, 0.0712], ["N", 0.3333, 0.1667, 0.0712], ["N", 0.5, 0.5, 0.0712], ["N", 0.6667, 0.8333, 0.0712], ["N", 0.5, 0.0, 0.0712], ["N", 0.6667, 0.3333, 0.0712], ["N", 0.8333, 0.6667, 0.0712], ["N", 0.8333, 0.1667, 0.0712], ["Ga", 0.0, 0.5, 0.1143], ["Ga", 0.1667, 0.8333, 0.1143], ["Ga", 0.0, 0.0, 0.1143], ["Ga", 0.1667, 0.3333, 0.1143], ["Ga", 0.3333, 0.6667, 0.1143], ["Ga", 0.3333, 0.1667, 0.1143], ["Ga", 0.5, 0.5, 0.1143], ["Ga", 0.6667, 0.8333, 0.1143], ["Ga", 0.5, 0.0, 0.1143], ["Ga", 0.6667, 0.3333, 0.1143], ["Ga", 0.8333, 0.6667, 0.1143], ["Ga", 0.8333, 0.1667, 0.1143], ["N", 0.1667, 0.6667, 0.1284], ["N", 0.3333, 1.0, 0.1284], ["N", 0.1667, 0.1667, 0.1284], ["N", 0.3333, 0.5, 0.1284], ["N", 0.5, 0.8333, 0.1284], ["N", 0.5, 0.3333, 0.1284], ["N", 0.6667, 0.6667, 0.1284], ["N", 0.8333, 1.0, 0.1284], ["N", 0.6667, 0.1667, 0.1284], ["N", 0.8333, 0.5, 0.1284], ["N", 0.0, 0.8333, 0.1284], ["N", 1.0, 0.3333, 0.1284], ["Ga", 0.1667, 0.6667, 0.1714], ["Ga", 0.3333, 1.0, 0.1714], ["Ga", 0.1667, 0.1667, 0.1714], ["Ga", 0.3333, 0.5, 0.1714], ["Ga", 0.5, 0.8333, 0.1714], ["Ga", 0.5, 0.3333, 0.1714], ["Ga", 0.6667, 0.6667, 0.1714], ["Ga", 0.8333, 1.0, 0.1714], ["Ga", 0.6667, 0.1667, 0.1714], ["Ga", 0.8333, 0.5, 0.1714], ["Ga", 0.0, 0.8333, 0.1714], ["Ga", 1.0, 0.3333, 0.1714], ["N", 0.0, 0.5, 0.1855], ["N", 0.1667, 0.8333, 0.1855], ["N", 0.0, 0.0, 0.1855], ["N", 0.1667, 0.3333, 0.1855], ["N", 0.3333, 0.6667, 0.1855], ["N", 0.3333, 0.1667, 0.1855], ["N", 0.5, 0.5, 0.1855], ["N", 0.6667, 0.8333, 0.1855], ["N", 0.5, 0.0, 0.1855], ["N", 0.6667, 0.3333, 0.1855], ["N", 0.8333, 0.6667, 0.1855], ["N", 0.8333, 0.1667, 0.1855], ["Ga", 0.0, 0.5, 0.2286], ["Ga", 0.1667, 0.8333, 0.2286], ["Ga", 0.0, 0.0, 0.2286], ["Ga", 0.1667, 0.3333, 0.2286], ["Ga", 0.3333, 0.6667, 0.2286], ["Ga", 0.3333, 0.1667, 0.2286], ["Ga", 0.5, 0.5, 0.2286], ["Ga", 0.6667, 0.8333, 0.2286], ["Ga", 0.5, 0.0, 0.2286], ["Ga", 0.6667, 0.3333, 0.2286], ["Ga", 0.8333, 0.6667, 0.2286], ["Ga", 0.8333, 0.1667, 0.2286], ["N", 0.1667, 0.6667, 0.2427], ["N", 0.3333, 1.0, 0.2427], ["N", 0.1667, 0.1667, 0.2427], ["N", 0.3333, 0.5, 0.2427], ["N", 0.5, 0.8333, 0.2427], ["N", 0.5, 0.3333, 0.2427], ["N", 0.6667, 0.6667, 0.2427], ["N", 0.8333, 1.0, 0.2427], ["N", 0.6667, 0.1667, 0.2427], ["N", 0.8333, 0.5, 0.2427], ["N", 0.0, 0.8333, 0.2427], ["N", 1.0, 0.3333, 0.2427], ["H", 0.3333, 1.0, 0.2651], ["H", 0.1667, 0.1667, 0.2651], ["H", 0.3333, 0.5, 0.2651], ["H", 0.5, 0.8333, 0.2651], ["H", 0.6667, 0.6667, 0.2651], ["H", 0.6667, 0.1667, 0.2651], ["H", 0.8333, 0.5, 0.2651], ["H", 0.0, 0.8333, 0.2651], ["H", 1.0, 0.3333, 0.2651], ["O", 0.8747, 0.6792, 0.6606], ["O", 0.8657, 0.1761, 0.9612], ["Ta", 0.4877, 0.0812, 0.7394], ["O", 0.1083, 0.707, 0.8579], ["Ta", 0.2763, 0.9622, 0.6829], ["O", 0.981, 0.3208, 0.7017], ["Ta", 0.3419, 0.4848, 0.7783], ["O", 0.976, 0.4649, 0.9592], ["O", 0.9226, 0.0514, 0.8096], ["In", 0.3261, 0.5154, 0.9306], ["Ta", 0.0364, 0.7293, 0.8243], ["Ta", 0.9673, 0.1372, 0.6808], ["O", 0.5606, 0.9344, 0.9014], ["O", 0.3927, 0.3159, 0.7036], ["O", 0.4002, 0.3402, 0.7658], ["O", 0.2181, 0.8269, 0.6544], ["O", 0.8482, 0.6958, 0.8308], ["Ta", 0.6862, 0.6386, 0.7505], ["O", 0.2894, 0.4251, 0.8664], ["O", 0.3709, 0.1977, 0.9595], ["O", 0.6665, 0.4929, 0.7717], ["O", 0.4518, 0.7305, 0.8657], ["O", 0.4431, 0.9057, 0.7628], ["O", 0.5384, 0.1838, 0.7766], ["Ta", 0.3608, 0.7918, 0.7949], ["O", 0.1533, 0.328, 0.8021], ["O", 0.028, 0.5125, 0.6535], ["O", 0.5146, 0.5004, 0.9592], ["O", 0.0984, 0.8704, 0.7004], ["O", 0.314, 0.1119, 0.6586], ["O", 0.6751, 0.5263, 0.9133], ["O", 0.8047, 0.1331, 0.6581], ["O", 0.6016, 0.3535, 0.8345], ["O", 0.0471, 0.9192, 0.8163], ["In", 0.0278, 0.5817, 0.8956], ["O", 0.8451, 0.8403, 0.913], ["O", 0.7663, 0.7923, 0.7782], ["In", 0.8125, 0.319, 0.7236], ["O", 0.5115, 0.5076, 0.6591], ["O", 0.81, 0.9971, 0.7006], ["O", 0.6329, 0.1306, 0.8567], ["O", 0.5001, 0.6197, 0.7583], ["O", 0.9062, 0.3354, 0.7649], ["O", 0.7919, 0.4787, 0.7034], ["Ta", 0.8348, 0.8543, 0.8155], ["O", 0.8629, 0.7098, 0.7302], ["O", 0.9954, 0.0264, 0.6548], ["Ta", 0.9502, 0.6769, 0.6973], ["O", 0.4787, 0.9083, 0.8248], ["O", 0.6556, 0.3427, 0.96], ["O", 0.5264, 0.999, 0.6562], ["O", 0.2093, 0.8147, 0.8011], ["O", 0.9364, 0.3215, 0.8319], ["O", 0.6175, 0.8078, 0.6579], ["O", 0.8334, 0.4546, 0.8713], ["O", 0.5384, 0.2763, 0.8977], ["O", 0.2175, 0.3742, 0.7464], ["Ta", 0.5942, 0.9265, 0.8592], ["O", 0.9834, 0.5588, 0.8047], ["O", 0.1603, 0.8715, 0.9594], ["Ta", 0.249, 0.226, 0.7345], ["O", 0.1695, 0.0495, 0.9067], ["O", 0.5913, 0.5598, 0.8634], ["Ta", 0.4754, 0.6383, 0.6834], ["O", 0.3556, 0.3524, 0.914], ["Ta", 0.6528, 0.4293, 0.8731], ["Ta", 0.9883, 0.3248, 0.9379], ["O", 0.6649, 0.0994, 0.7211], ["Ta", 0.6294, 0.9704, 0.6865], ["Ta", 0.1242, 0.1312, 0.8089], ["O", 0.1442, 0.1123, 0.7682], ["O", 0.5365, 0.7978, 0.708], ["Ta", 0.5137, 0.3377, 0.9374], ["O", 0.9985, 0.9939, 0.9601], ["O", 0.5851, 0.2691, 0.7203], ["Ta", 0.1315, 0.4897, 0.683], ["O", 0.4188, 0.9487, 0.7048], ["O", 0.3966, 0.6442, 0.8111], ["O", 0.8028, 0.0542, 0.8672], ["O", 0.1418, 0.1578, 0.8516], ["O", 0.0532, 0.2248, 0.9074], ["O", 0.6045, 0.5815, 0.7092], ["O", 0.8633, 0.2928, 0.9048], ["Ta", 0.8215, 0.2301, 0.8652], ["O", 0.681, 0.8328, 0.8373], ["O", 0.1659, 0.3645, 0.9594], ["Ta", 0.5811, 0.4009, 0.6912], ["Ta", 0.0269, 0.4156, 0.7949], ["O", 0.0983, 0.1435, 0.7089], ["Ta", 0.1965, 0.2209, 0.8901], ["Ta", 0.0472, 0.8985, 0.9322], ["O", 0.1414, 0.4997, 0.9122], ["Ta", 0.5274, 0.8514, 0.9391], ["O", 0.2066, 0.5711, 0.779], ["O", 0.1227, 0.3244, 0.6586], ["O", 0.6207, 0.3332, 0.6575], ["O", 0.5183, 0.9856, 0.9613], ["O", 0.0748, 0.6047, 0.706], ["O", 0.0039, 0.7322, 0.9126], ["Ta", 0.4961, 0.3057, 0.7985], ["O", 0.321, 0.0814, 0.7302], ["O", 0.3063, 0.5329, 0.7037], ["O", 0.8244, 0.6944, 0.9623], ["O", 0.6699, 0.8376, 0.9605], ["Ta", 0.7065, 0.6948, 0.9326], ["O", 0.3248, 0.172, 0.8126], ["O", 0.3234, 0.6286, 0.6567], ["Ta", 0.4383, 0.5679, 0.8481], ["O", 0.3617, 0.6961, 0.9577], ["O", 0.446, 0.4586, 0.8124], ["O", 0.5287, 0.6823, 0.9185]]}, "definitions": "The barrier for holes is the channel's valence edge less the insulator's, and that for electrons is the insulator's conduction edge less the channel's. By our own rule, the glass's valence edge passes over one filled level for every 20 anions, which in oxides usually puts it 0.2 to 0.7 eV under the highest, and with nitrogen can put it further. Its conduction edge passes over up to as many empty levels that are spread over fewer than ten atoms.", "run_times": ["r²SCAN and HSE06 on the channel's crystal (4 atoms): 11 s on 16 vCPUs (Intel Xeon).", "melt, quench and vibrations of the glass with PET-MAD, 6 runs (102 atoms): 977 to 1,163 s each on 4 vCPUs (Intel Xeon).", "r²SCAN relaxation of the glass in the DFT code, 6 runs (102 atoms): 359 to 1,834 s each on 16 vCPUs (Intel Xeon).", "levels of the glass in the DFT code, once with HSE06 and twice with dielectric-dependent PBE0, 6 runs (102 atoms): 379 to 1,268 s each on 16 vCPUs (Intel Xeon).", "melt and quench of the insulator on the channel with PET-MAD, 10 runs (279 atoms): 822 to 1,448 s each on 16 vCPUs (AMD EPYC, Intel Xeon).", "r²SCAN relaxation of the stack in the DFT code, 10 runs (369 atoms): 423 to 1,060 s each on 16 vCPUs (Intel Xeon)."]}